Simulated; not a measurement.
{"series": "Loss of Cl from MCl2(OH) as a radical, in the gas", "what_changes": "the central atom, M", "about": "These values are gathered from the members' own records, and the series may have further members that aren't given here. A pair of members is compared in the methods that have both. The methods disagree on it if two put it in opposite orders, each by more than any stated margin, and it's otherwise too close to tell if one is within that margin. Signs are counted likewise. A percentage is null where the mean size is within the margin. Agreement between methods doesn't show that they're right.", "quantities": [{"quantity": "the reaction's enthalpy at 298 K, in kJ/mol", "methods_and_checks": ["Single points, in Gaussian bases, on PBE0-D3(BJ) structures, with shared vibrational and spin–orbit terms. CCSD(T) is in a triple-zeta basis, with MP2's correction to quadruple zeta. A member may never have been made. The check that follows covers only the members that are marked as within it. On 36 measured main-group bond enthalpies (nearly all to H, halogens or alkyls, and none of them to Ga or In), ωB97M-V is off by a mean of 10 kJ/mol (3.1%), and passes the marks that were set beforehand."], "members": [{"member": "BCl2(OH)", "ωB97M-V": 509.3, "PBE0-D3(BJ)": 494.6, "r²SCAN-D4": 488.8, "ωB97M(2)": 503.1, "CCSD(T)": 495.1}, {"member": "AlCl2(OH)", "ωB97M-V": 495.7, "PBE0-D3(BJ)": 475.6, "r²SCAN-D4": 480.0, "ωB97M(2)": 485.8, "CCSD(T)": 486.1}, {"member": "GaCl2(OH)", "ωB97M-V": 407.2, "PBE0-D3(BJ)": 402.6, "r²SCAN-D4": 402.5, "ωB97M(2)": 409.7, "CCSD(T)": 410.2}, {"member": "InCl2(OH)", "ωB97M-V": 366.0, "PBE0-D3(BJ)": 356.4, "r²SCAN-D4": 355.6, "ωB97M(2)": 363.8, "CCSD(T)": 358.5}], "agreement": {"margin": 4.0, "all methods": {"on_each_member's_sign": {"agree": 4, "disagree": 0}, "on_each_pair's_order": {"agree": 6, "disagree": 0}}, "PBE0-D3(BJ) against ωB97M-V": {"on_each_member's_sign": {"agree": 4, "disagree": 0}, "on_each_pair's_order": {"agree": 6, "disagree": 0}, "mean_difference": -12.2, "mean_absolute_difference_as_percent_of_the_mean_size": 2.8, "mean_absolute_difference_in_changes_between_members_as_percent_of_their_mean_size": 10.0}, "r²SCAN-D4 against ωB97M-V": {"on_each_member's_sign": {"agree": 4, "disagree": 0}, "on_each_pair's_order": {"agree": 6, "disagree": 0}, "mean_difference": -12.8, "mean_absolute_difference_as_percent_of_the_mean_size": 2.9, "mean_absolute_difference_in_changes_between_members_as_percent_of_their_mean_size": 10.2}, "ωB97M(2) against ωB97M-V": {"on_each_member's_sign": {"agree": 4, "disagree": 0}, "on_each_pair's_order": {"agree": 6, "disagree": 0}, "mean_difference": -3.95, "mean_absolute_difference_as_percent_of_the_mean_size": 1.2, "mean_absolute_difference_in_changes_between_members_as_percent_of_their_mean_size": 7.9}, "CCSD(T) against ωB97M-V": {"on_each_member's_sign": {"agree": 4, "disagree": 0}, "on_each_pair's_order": {"agree": 6, "disagree": 0}, "mean_difference": -7.07, "mean_absolute_difference_as_percent_of_the_mean_size": 1.9, "mean_absolute_difference_in_changes_between_members_as_percent_of_their_mean_size": 10.4}}}, {"quantity": "the length of the bond that breaks, in Å", "methods_and_checks": ["Relaxed in PBE0-D3(BJ), in the DFT code. On 33 measured gas-phase bond lengths, PBE0-D3(BJ) is off by a mean of 0.009 Å (0.5%), and passes the marks that were set beforehand."], "members": [{"member": "BCl2(OH)", "PBE0-D3(BJ)": 1.761}, {"member": "AlCl2(OH)", "PBE0-D3(BJ)": 2.078}, {"member": "GaCl2(OH)", "PBE0-D3(BJ)": 2.114}, {"member": "InCl2(OH)", "PBE0-D3(BJ)": 2.308}]}]}